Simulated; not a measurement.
{"formula": "BaTiO3", "space_group": "R3m", "property": "point defect", "of": {"defect": "Nb on Ti's site"}, "method": {"name": "r²SCAN supercell at one k-point, searched from several starting structures in PBEsol, relaxed in VASP, given its energies by single points in our DFT code, corrected for its size, and set against HSE06's band edges, with VASP's changes of energy in a larger supercell of 130 atoms", "program": "VASP 6.6.1 for the supercells' structures, with our DFT code for their energies, our DFT code for the band edges and the permittivity, and pydefect 0.10.1 for the correction", "known_error": "Twenty donors' levels were 0.15 eV from measured ones on average, but the seven deeper than 0.1 eV were 0.4 off and the worst 1.4; formation energies were 0.5 eV off for Schottky and Frenkel pairs, nearly all in halides, and a like calculation of neutral oxygen vacancies was 0.8 eV off; those tests had no larger supercell. All those tests but the oxygen vacancies' had VASP's energies for the supercells, and not our DFT code's. The cells weren't relaxed again in our DFT code, which would usually change the energies only slightly."}, "notes": ["Charges from +1 to −1 were calculated, in a supercell of 60 atoms whose images lie 9.8 Å apart. There, at one mean-value k-point, away from Γ, VASP relaxed ten defect structures with PBEsol, and then, with r²SCAN, the best at each charge that the defect held. A relaxation stops, often at its first step in the second functional, once it is predicted to gain under 4 meV more in the first or 8 meV in the second, and that gain is counted. One that runs out of steps may have up to 50 meV left. The size correction (after Kumagai and Oba) uses a static permittivity of 24 to 46 by axis.", "Where Nb has a partly filled d or f shell, its levels are less sure, since r²SCAN misplaces such a shell.", "Only the nearest neighbours are listed, so longer bonds may be left out. In such a compound of Ti, HSE06's gap may be too wide as well as too narrow, and the levels' depths err with it. The edges' error also passes into the formation energies of charged states, and of those with a shallow or localised carrier.", "The remaining notes are on the crystal's structure and ground state.", "The gap in r²SCAN is typically 20 to 30% too narrow, by our tests."], "caution": "Some of these results are doubtful; see the notes after them.", "values": {"host_band_gap_eV": 3.96, "stable_charges": [1, 0], "further_charges_may_be_stable": true, "transition_levels": [{"charges": "+1/0", "above_valence_band_eV": null, "below_conduction_band_eV": null}], "formation_energy_with_fermi_level_at_valence_band_top_eV": {"+1": -3.25, "0": null}, "formation_energy_with_fermi_level_in_mid_gap_eV": -1.27, "growth_for_these_energies": {"favours_the_defect": "most", "chemical_potentials_from_elements_at_0_K_eV": {"Nb": -2.02, "Ti": -3.25}, "in_equilibrium_with": ["solid Ba₃Ti₂NbO₉ from Alexandria"]}, "unpaired_electrons": {"+1": 0, "0": 1}}, "structure": {"cell": {"a": 5.68, "c": 6.994}, "sites": [["Ba", "3a", 0, 0, 0], ["Ti", "3a", 0, 0, 0.4865], ["O", "9b", 0.1635, 0.8365, 0.3496]], "relaxed_in": "r²SCAN", "starting_structure": "a measured one from the Crystallography Open Database"}, "ground_state": {"method": "r²SCAN", "program": "our DFT code", "energy_above_hull_meV_per_atom": 0, "magnetic_order": "none"}, "notes_on_the_results": {"notes": ["Aligned by the mean electrostatic potential, HSE06's valence-band top lies 0.71 eV below r²SCAN's, and its conduction-band bottom 0.42 eV above r²SCAN's, whose gap is 2.82 eV with the supercell's settings. Unless it is said below, a deep level stays put while those edges move, so its depth changes by that edge's shift.", "The formation energies and levels are from single points in our DFT code with r²SCAN, at the same k-point, on the structures that VASP relaxed: the perfect cell's and the defect's at a charge of +1, and also as the trapped electron distorts it. The elements' energies are our DFT code's too, as the chemical potentials are. The structures, the spins, the orbitals that decide which states count, the changes in the larger supercell and the relaxation that follows a capture are VASP's. So are r²SCAN's own gap and band edges above.", "With r²SCAN, VASP also relaxed the states that are stable or nearly so in a larger supercell, of 130 atoms whose images lie 12.7 Å apart, and corrected them likewise. That changed their energies by +0.01 eV at +1 and −0.09 eV at 0 with the electron trapped. The results include those changes, while the structures, the relaxation that follows a capture and any other state's energy are the first cell's. Counting from the valence-band top, the first cell alone gave (+1/0) at 3.69 eV. Not all of that is settled. A still larger cell might move (+1/0) by up to as much again, either way.", "It isn't known whether the defect can turn negative.", "At a charge of +1, it has 6 O at 1.96 to 2.08 Å, where Ti had 6 O at 1.87 to 2.16 Å. At a charge of 0 the defect has the localised electron. 51% of its orbital is on one Ti, with 15% in all on two more Ti nearby. The first Ti's 6 bonds to O, of 1.88 to 2.14 Å, change by between −0.05 and +0.16 Å.", "The following capture's numbers are only for information, and aren't settled, since the energy of one of its two charges isn't. At a charge of 0 the defect can capture a hole from the valence-band top, which frees 3.59 eV. The atoms then move, by 1.2 amu^½ Å in mass-weighted distance, and give 0.45 eV to phonons, so the emission peaks at 3.14 eV. Of that relaxation, 0.21 eV is the correction for the cell's size, mostly for the ions' polarisation beyond it. The motion and its forces are only those within the cell. By the forces that set off that motion, the phonons' mean energy is 72 meV, and so the Huang–Rhys factor is 6.2. That makes the band 0.42 eV wide at half its height in the cold, and 0.45 eV at 300 K. The two states' parabolas cross 5.5 eV up, which is the classical barrier to capture without light. Any error in HSE06's gap passes into these energies.", "At a charge of 0 the electron is loosely trapped. In our tests such ones came out up to 1.1 eV deeper than in HSE06, so that charge's energy and levels aren't settled.", "These numbers aren't settled, and are only for information. With the Fermi level at the valence-band top, the formation energy came out at 0.33 eV at a charge of 0. A localised carrier's energy is from an orbital of the distorted cell without it, and moves with its band edge from r²SCAN to HSE06. Counted from the valence-band top, the runs put the level (+1/0) at 3.59 eV.", "O₂ is taken as no richer than at 1000 K and 1 bar, and all else is at 0 K. With the Fermi level less than 3.25 eV above the valence-band top its energy is below zero, so it would form until it had pushed the Fermi level back."]}, "run_times": {"this_property": ["Our DFT code, r²SCAN single point, 5 runs: from 6 s (5 atoms, 128 k-points) to 32 s (60 atoms, 1 k-point, charged cell) on 4 vCPUs, summing to 84 s.", "Our DFT code, HSE06 single point with band energies (5 atoms, 128 k-points, bands at 2 k-points): 14 s on 16 vCPUs (AMD EPYC).", "Our DFT code, r²SCAN single point with band energies, 2 runs (5 atoms, 250 k-points): 6 s (bands at 4 k-points) and 11 s (bands at 22 k-points) on 4 vCPUs.", "Our DFT code, r²SCAN DFPT Γ-point phonons, permittivity and Born charges with their ground state (5 atoms, 128 k-points, 128-point k-mesh for the density and further k-points of its own for the field's response): 19 s on 4 vCPUs (AMD EPYC).", "pydefect, finite-size charge corrections, 17 runs: 2 to 3 s each on 4 vCPUs, summing to 39 s.", "Its runs, timed or not, include those on the perfect crystal, and any on an element, but not those behind its hull of competing phases."]}}